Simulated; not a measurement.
{"formula": "NiP4O11", "space_group": "P-1", "property": "dielectric response", "method": {"name": "r²SCAN+U (U = 2.4 eV on Ni) finite displacements for the vibrations and the Born charges, by forces and Berry phases, and HSE06 perturbation theory for the electronic permittivity, at 0 K, in its magnetic order", "program": "dft", "known_error": "In our tests of this method on magnetic insulators in which HSE06 gave a value, most of them with a U, the electronic permittivity was typically 5% from the measured one (12 crystals, whose mean errors reached 10%), and the static one typically 7% (15, many measured at room temperature, whose mean errors reached 21%)."}, "notes": ["Perturbation theory here doesn't take r²SCAN with spin, so the electronic permittivity is HSE06's, on the same structure.", "The indices and the reflectance, at normal incidence, hold well below the gap and above the vibrations, and the polarisability is by Clausius and Mossotti's relation. A single permittivity is a mean over directions, and the single index and the reflectance follow from the mean electronic permittivity. The principal indices are listed lowest first, and the birefringence is their spread.", "Tensors have x along a and y in the plane of a and b, and a Born tensor is that of the atom at its site's listed position, with a row for each direction of the field. An element's sites are numbered in the structure's order.", "The listed frequencies are harmonic, at Γ and transverse, with each degenerate set given once. Stability away from Γ wasn't calculated.", "The remaining notes are on the crystal's structure and ground state.", "A real form can lie above another if it is made at high pressure or temperature. DFT can also misrank two forms, as r²SCAN puts rutile above anatase, and hcp Co above bcc.", "In our tests on oxides of divalent Mn or Ni, the gap in r²SCAN with a U was mostly too narrow, by up to 1.8 eV.", "r²SCAN+U can choose the wrong magnetic order, or give one to a crystal that really has none."], "caution": "The crystal's structure or ground state is in some doubt; see the notes after the results.", "values": {"static_permittivity": 5.09, "electronic_permittivity": 2.56, "ionic_permittivity": 2.53, "refractive_index": 1.6, "principal_refractive_indices": [1.592, 1.598, 1.608], "birefringence": 0.016, "reflectance_below_the_gap": 0.053, "electronic_polarisability_Å3_per_formula_unit": 16.0, "static_permittivity_tensor": [[5.06, -0.21, 0.12], [-0.21, 5.26, 0.08], [0.12, 0.08, 4.94]], "electronic_permittivity_tensor": [[2.56, 0, 0.02], [0, 2.55, 0.02], [0.02, 0.02, 2.56]], "born_charges_e": [{"site": "Ni1", "mean": 2.39, "tensor": [[2.37, -0.06, 0.17], [0.03, 2.36, 0.19], [-0.21, -0.18, 2.44]]}, {"site": "Ni2", "mean": 2.38, "tensor": [[2.36, 0.07, 0.24], [-0.07, 2.34, 0.09], [-0.15, -0.15, 2.45]]}, {"site": "P1", "mean": 3.72, "tensor": [[3.69, 0.15, -0.31], [0, 3.67, -0.31], [-0.03, 0.69, 3.78]]}, {"site": "P2", "mean": 3.79, "tensor": [[3.79, -0.26, 0.21], [0.05, 3.91, 0.51], [0.08, -0.45, 3.67]]}, {"site": "P3", "mean": 3.65, "tensor": [[3.6, -0.09, -0.25], [0.19, 3.73, -0.43], [0.7, 0.01, 3.61]]}, {"site": "P4", "mean": 3.72, "tensor": [[3.99, -0.2, 0.36], [0.24, 3.62, -0.38], [-0.26, 0.73, 3.55]]}, {"site": "P5", "mean": 3.84, "tensor": [[3.89, 0.49, 0.05], [-0.59, 3.81, 0.2], [-0.08, 0.06, 3.82]]}, {"site": "P6", "mean": 3.61, "tensor": [[3.6, -0.6, 0], [0.56, 3.46, -0.07], [0.08, -0.27, 3.79]]}, {"site": "P7", "mean": 3.82, "tensor": [[3.76, -0.13, -0.51], [0.02, 4.04, -0.3], [0.71, 0.24, 3.68]]}, {"site": "P8", "mean": 3.6, "tensor": [[3.6, 0.58, -0.25], [-0.5, 3.59, 0.34], [0.1, 0.11, 3.61]]}, {"site": "O1", "mean": -1.37, "tensor": [[-2.09, -0.06, 0.36], [-0.09, -0.96, -0.04], [0.31, 0.05, -1.05]]}, {"site": "O2", "mean": -1.44, "tensor": [[-1.63, -0.35, -0.6], [-0.3, -1.15, -0.18], [-0.56, -0.25, -1.54]]}, {"site": "O3", "mean": -1.72, "tensor": [[-0.98, 0.39, 0.18], [0.39, -2.56, -0.89], [0.2, -0.85, -1.61]]}, {"site": "O4", "mean": -1.43, "tensor": [[-1.49, 0.23, 0.59], [0.04, -1.06, -0.22], [0.3, -0.37, -1.75]]}, {"site": "O5", "mean": -1.7, "tensor": [[-2.67, 0.25, -0.8], [0.23, -0.9, 0.1], [-0.84, 0, -1.52]]}, {"site": "O6", "mean": -1.79, "tensor": [[-0.95, -0.18, 0.09], [-0.42, -2.79, 1.05], [0.14, 1.14, -1.63]]}, {"site": "O7", "mean": -1.81, "tensor": [[-2.4, -0.62, 1.29], [-0.27, -1.07, 0.31], [1.17, 0.4, -1.96]]}, {"site": "O8", "mean": -1.44, "tensor": [[-1.13, -0.29, -0.21], [-0.32, -1.68, -0.55], [-0.25, -0.53, -1.51]]}, {"site": "O9", "mean": -1.37, "tensor": [[-1.02, 0.05, -0.09], [0.23, -2.04, 0.29], [-0.08, 0.31, -1.06]]}, {"site": "O10", "mean": -1.44, "tensor": [[-1.07, 0.04, -0.29], [0.23, -1.48, 0.6], [-0.37, 0.28, -1.78]]}, {"site": "O11", "mean": -1.33, "tensor": [[-0.97, -0.04, -0.02], [-0.16, -1.83, 0.51], [0.1, 0.26, -1.2]]}, {"site": "O12", "mean": -1.8, "tensor": [[-2.69, 0.27, -0.94], [0.15, -0.99, 0.1], [-1.37, 0.16, -1.72]]}, {"site": "O13", "mean": -1.81, "tensor": [[-0.99, 0.14, 0.1], [0.25, -2.65, -0.94], [0.25, -1.38, -1.79]]}, {"site": "O14", "mean": -1.4, "tensor": [[-1.13, -0.16, -0.24], [-0.31, -1.44, -0.62], [-0.19, -0.54, -1.64]]}, {"site": "O15", "mean": -1.43, "tensor": [[-1.21, 0.1, -0.23], [0.45, -1.59, 0.55], [-0.37, 0.53, -1.48]]}, {"site": "O16", "mean": -1.71, "tensor": [[-2.43, -0.44, 0.97], [-0.24, -1.14, 0.26], [0.96, 0.31, -1.57]]}, {"site": "O17", "mean": -1.45, "tensor": [[-1.57, 0.36, 0.56], [0.06, -1.11, -0.3], [0.44, -0.32, -1.66]]}, {"site": "O18", "mean": -1.45, "tensor": [[-1.65, -0.25, -0.59], [-0.2, -1.07, -0.23], [-0.62, -0.14, -1.62]]}, {"site": "O19", "mean": -1.73, "tensor": [[-2.51, 0.54, -1.0], [0.5, -1.18, 0.24], [-0.98, 0.28, -1.52]]}, {"site": "O20", "mean": -1.77, "tensor": [[-1.09, 0.31, 0.3], [0.36, -2.71, -1.04], [0.17, -1.09, -1.5]]}, {"site": "O21", "mean": -1.76, "tensor": [[-1.13, -0.29, 0.36], [-0.57, -2.11, 1.25], [0.38, 1.06, -2.04]]}, {"site": "O22", "mean": -1.38, "tensor": [[-1.88, 0.05, 0.48], [0.04, -1.03, -0.08], [0.28, -0.1, -1.24]]}], "infrared_active_frequencies_cm-1": [66, 79, 87, 92, 110, 114, 124, 132, 134, 147, 153, 166, 171, 175, 188, 189, 200, 208, 224, 226, 230, 242, 250, 254, 267, 271, 278, 287, 291, 298, 308, 313, 323, 333, 336, 342, 352, 360, 373, 377, 382, 405, 415, 417, 426, 437, 448, 453, 468, 469, 480, 488, 494, 495, 503, 525, 536, 544, 565, 567, 579, 611, 621, 686, 695, 721, 726, 741, 752, 781, 785, 948, 961, 992, 1002, 1028, 1068, 1086, 1119, 1126, 1136, 1146, 1168, 1172, 1176, 1280, 1295, 1304, 1317, 1323, 1329, 1356, 1371], "permittivity_that_each_adds": [0.01, 0.01, 0.01, 0.01, 0.0, 0.01, 0.02, 0.0, 0.0, 0.02, 0.01, 0.03, 0.05, 0.01, 0.01, 0.03, 0.05, 0.03, 0.03, 0.07, 0.02, 0.06, 0.02, 0.05, 0.01, 0.05, 0.04, 0.05, 0.02, 0.01, 0.05, 0.01, 0.01, 0.0, 0.01, 0.01, 0.02, 0.01, 0.01, 0.02, 0.02, 0.04, 0.17, 0.04, 0.02, 0.01, 0.03, 0.07, 0.11, 0.01, 0.15, 0.02, 0.01, 0.06, 0.01, 0.04, 0.01, 0.05, 0.01, 0.03, 0.01, 0.01, 0.01, 0.02, 0.01, 0.01, 0.0, 0.01, 0.04, 0.0, 0.01, 0.12, 0.08, 0.01, 0.03, 0.01, 0.1, 0.02, 0.0, 0.02, 0.01, 0.02, 0.02, 0.0, 0.0, 0.03, 0.0, 0.02, 0.05, 0.03, 0.0, 0.0, 0.0], "other_optical_frequencies_cm-1": [40, 62, 68, 76, 86, 88, 94, 100, 106, 110, 116, 141, 149, 156, 165, 169, 178, 186, 196, 203, 205, 224, 226, 231, 236, 240, 244, 255, 274, 277, 293, 299, 308, 311, 314, 318, 326, 338, 348, 354, 365, 372, 386, 388, 396, 410, 414, 424, 441, 452, 455, 461, 467, 479, 481, 487, 495, 517, 524, 534, 548, 562, 567, 587, 608, 632, 693, 700, 717, 740, 749, 760, 766, 789, 943, 960, 969, 1025, 1045, 1055, 1078, 1116, 1125, 1136, 1147, 1167, 1176, 1179, 1279, 1289, 1305, 1307, 1323, 1325, 1335, 1385], "highest_polar_longitudinal_frequency_cm-1": 1382}, "structure": {"cell": {"a": 9.082, "b": 9.118, "c": 10.604, "alpha": 108.9, "beta": 108.04, "gamma": 91.09}, "sites": [["Ni", "2i", 0.2296, 0.2716, 0.0037], ["Ni", "2i", 0.256, 0.7823, 0.5182], ["P", "2i", 0.0902, 0.9011, 0.257], ["P", "2i", 0.0919, 0.2272, 0.4136], ["P", "2i", 0.0915, 0.4502, 0.2548], ["P", "2i", 0.2399, 0.5725, 0.8892], ["P", "2i", 0.2618, 0.917, 0.0553], ["P", "2i", 0.4139, 0.1088, 0.786], ["P", "2i", 0.435, 0.2498, 0.573], ["P", "2i", 0.442, 0.5915, 0.7268], ["O", "2i", 0.031, 0.7597, 0.5238], ["O", "2i", 0.0607, 0.2008, 0.8103], ["O", "2i", 0.0685, 0.0839, 0.2754], ["O", "2i", 0.0817, 0.3352, 0.1159], ["O", "2i", 0.0878, 0.5203, 0.7557], ["O", "2i", 0.1316, 0.3692, 0.3745], ["O", "2i", 0.1779, 0.8617, 0.1416], ["O", "2i", 0.1953, 0.6, 0.3236], ["O", "2i", 0.1955, 0.0353, 0.9974], ["O", "2i", 0.2023, 0.9099, 0.3945], ["O", "2i", 0.2451, 0.5102, 0.0012], ["O", "2i", 0.2509, 0.2237, 0.5286], ["O", "2i", 0.2617, 0.7584, 0.9354], ["O", "2i", 0.2898, 0.9808, 0.6873], ["O", "2i", 0.313, 0.6476, 0.6381], ["O", "2i", 0.3723, 0.5245, 0.8248], ["O", "2i", 0.3907, 0.2337, 0.9053], ["O", "2i", 0.4059, 0.312, 0.1877], ["O", "2i", 0.436, 0.9707, 0.1513], ["O", "2i", 0.479, 0.4301, 0.6293], ["O", "2i", 0.4886, 0.1955, 0.7029], ["O", "2i", 0.4976, 0.8236, 0.5375]], "relaxed_in": "r²SCAN+U (U = 2.4 eV on Ni)", "starting_structure": "a measured one from the Crystallography Open Database"}, "ground_state": {"method": "r²SCAN+U", "program": "dft", "energy_above_hull_meV_per_atom": 6, "magnetic_order": "ferromagnetic", "kind_of_order_is_decided_in_this_method": false}, "notes_on_the_results": {"notes": ["Of the 2.53 that the ions add to the mean permittivity, 0.17 comes from the vibration at 415 cm⁻¹ (kinetic energy 64% O and 35% P). The polar vibrations' mean frequency, weighted by what each adds and taken over inverse squares, is 351 cm⁻¹. That leaves out those under 153 cm⁻¹, which together add only 0.09.", "The lowest optical vibration's kinetic energy is 77% O and 19% P, and the highest one's 57% O and 43% P.", "The structure's symmetry forbids piezoelectricity.", "For comparison, the crystal was relaxed again and calculated wholly in PBEsol, with a U of 6.2 eV on Ni. Its volume there is 1.6% larger. Its gap on the k-mesh is then 4.38 eV. That gives a mean electronic permittivity of 2.74 and a static one of 5.44, with the lowest vibration at 39 cm⁻¹. That relaxation, and any run in PBEsol with phonons or Berry phases, count in this record's times, but not in its values.", "The remaining notes are on the crystal's structure and ground state.", "The crystal lies 6 meV per atom above another structure of this formula, a measured one (COD 2003539) in space group P2_1/c.", "The magnetic order is undecided, since the lowest states are too close to rank with confidence."]}, "run_times": {"this_property": ["r²SCAN+U finite-difference Γ-point phonons with their ground state (64 atoms, 18 k-points, spin-polarised): 57 min on 16 vCPUs (AMD EPYC).", "r²SCAN+U single point with Berry-phase polarisation, 193 runs (64 atoms, 3×3×3 k-mesh, spin-polarised): 38 s to 3.6 min each on 16 vCPUs, summing to 6.5 h.", "HSE06 single point (64 atoms, 8 k-points, spin-polarised): 4.0 min on 16 vCPUs (Intel Xeon).", "HSE06 DFPT permittivity and Born charges with their ground state (64 atoms, 8 k-points, further k-points of its own for the field's response, spin-polarised): 39 min on 32 vCPUs (Intel Xeon).", "PBEsol+U single point, 2 runs (64 atoms, spin-polarised): 23 s (18 k-points) and 1.8 min (48 k-points) on 16 vCPUs (Intel Xeon).", "PBEsol+U relaxation (64 atoms, 18 k-points, spin-polarised, 8 steps): 47 s on 16 vCPUs (Intel Xeon).", "PBEsol+U single point with band energies, 2 runs (64 atoms, 48 k-points, bands at 76 k-points, spin-polarised): 70 s to 4.2 min each on 16 vCPUs.", "PBEsol+U DFPT Γ-point phonons, permittivity and Born charges with their ground state (64 atoms, 18 k-points, further k-points of its own for the field's response, spin-polarised): 55 min on 16 vCPUs (Intel Xeon).", "Together these used 158 vCPU-hours."]}}